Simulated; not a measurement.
{"formula": "VCrZn4", "space_group": "F-43m", "property": "plasma frequency and Fermi velocity", "method": {"name": "r²SCAN", "program": "The DFT code and BoltzTraP2 26.3.1", "known_error": "In our tests on 28 metals, its plasma frequencies missed the measured ones by 13% in the median and were mostly too high, most of all in the magnets Fe and FeSn, at 1.7 and 2.6 times the measured."}, "notes": ["BoltzTraP2 interpolated the bands from 84 irreducible k-points. The sums over the Fermi surface are at 300 K, without spin–orbit coupling. The plasma frequency is Drude's, unscreened. All electrons are taken to have one mean free path λ, which isn't calculated. Correlations that make electrons heavier are left out.", "These are the figures of the magnetic order that is given, and can change much with that order.", "The remaining notes are on the crystal's structure and ground state.", "r²SCAN puts the magnetic metals Cr, Fe and Co too low in energy beside many of their compounds, so one that has been made can seem unstable, most of all where that element is among its competing phases.", "r²SCAN can give a metal moments that are too large, or that the real one lacks, and can choose the wrong order."], "values": {"plasma_frequency_eV": 2.54, "rms_fermi_velocity_1e5_m_per_s": 2.74, "resistivity_times_mean_free_path_1e-16_ohm_m2": 24.6, "spin_polarisation_of_current_percent": 4}, "structure": {"cell": {"a": 6.975}, "sites": [["V", "4a", 0, 0, 0], ["Cr", "4c", 0.25, 0.25, 0.25], ["Zn", "16e", 0.625, 0.625, 0.625]], "relaxed_in": "r²SCAN", "starting_structure": "a calculated one from the Alexandria database"}, "ground_state": {"method": "r²SCAN", "program": "dft", "energy_above_hull_meV_per_atom": 16, "magnetic_order": "ferrimagnetic"}, "notes_on_the_results": {"notes": ["The mean plasma frequency is 1.83 eV for the majority spin and 1.76 eV for the minority spin, which add in squares. In these sums the two spins have 0.06 and 0.40 states per eV and atom, with root-mean-square velocities of 5.32 and 2.05 × 10⁵ m/s. With one relaxation time, the current's spin polarisation is 4%, in favour of the majority spin."]}, "run_times": {"this_property": ["r²SCAN single point with band energies, 2 runs (6 atoms, 1,024 k-points, spin-polarised): 14 s (bands at 45 k-points) and 23 s (bands at 84 k-points) on 4 vCPUs (AMD EPYC).", "r²SCAN single point with band energies (6 atoms, 1,024 k-points, bands at 320 k-points, spin-polarised): 20 s on 16 vCPUs (Intel Xeon).", "BoltzTraP2, band interpolation and Boltzmann transport, 2 runs (6 atoms, 6 bands): 4 s (45 irreducible k-points) and 4 s (84 irreducible k-points) on 4 vCPUs (AMD EPYC).", "Together these used 8.3 vCPU-minutes."]}}